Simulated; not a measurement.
{"formula": "SbClF8", "space_group": "P-1", "property": "effective masses", "method": {"name": "r²SCAN+rVV10 without spin–orbit coupling or phonons, as the bare bands' conductivity masses, averaged over each edge's carriers at 300 K", "program": "The DFT code and BoltzTraP2 26.3.1"}, "notes": ["A carrier's mass is the harmonic mean over directions.", "The distance to the next band is the least at one k-point, among the states within 0.1 eV of the edge.", "A density-of-states mass gives the effective density of states at 300 K, and can lie under the conductivity mass where a band isn't parabolic.", "Values are capped at 50 mₑ. A heavier mass is only rough, and the interpolation's noise can make it far too light.", "The remaining notes are on the crystal's structure and ground state.", "In a crystal of molecules, the gap in r²SCAN+rVV10 was typically 35 to 45% narrower than by G₀W₀ in our tests."], "caution": "Some of these results are doubtful; see the notes after them.", "structure": {"cell": {"a": 4.982, "b": 5.501, "c": 10.274, "alpha": 91.58, "beta": 95.82, "gamma": 92.94}, "sites": [["Sb", "1a", 0, 0, 0], ["Sb", "1b", 0, 0, 0.5], ["Cl", "2i", 0.427, 0.3983, 0.2526], ["F", "2i", 0.1122, 0.7263, 0.4114], ["F", "2i", 0.1238, 0.2108, 0.3679], ["F", "2i", 0.1808, 0.841, 0.1394], ["F", "2i", 0.178, 0.3092, 0.0632], ["F", "2i", 0.2801, 0.9433, 0.8957], ["F", "2i", 0.3361, 0.0369, 0.6017], ["F", "2i", 0.3722, 0.4646, 0.8346], ["F", "2i", 0.398, 0.5399, 0.612]], "relaxed_in": "r²SCAN+rVV10", "starting_structure": "a calculated one from the Materials Project"}, "values": {"electron_mass_mₑ": 3.0, "electron_masses_by_direction_mₑ": {"at 15° from [11−1]": 2.1, "at 4° from [1−10]": 3.0, "at 11° from [111]": 5.1}, "electron_density_of_states_mass_mₑ": 2.9, "effective_density_of_conduction_states_at_300_K_per_cm3": 1.2e+20, "conduction_bottom_at": "Γ", "distance_to_the_next_conduction_band_eV": 0.05, "hole_mass_mₑ": 28, "hole_masses_by_direction_mₑ": {"at 12° from [10−1]": 16, "at 24° from [1−10]": 39, "at 10° from [110]": "over 50"}, "hole_density_of_states_mass_mₑ": 23, "effective_density_of_valence_states_at_300_K_per_cm3": 2.7e+21, "valence_top_at": "Γ", "distance_to_the_next_valence_band_eV": 0.0}, "ground_state": {"method": "r²SCAN+rVV10", "program": "dft", "energy_above_hull_meV_per_atom": 0, "magnetic_order": "none"}, "notes_on_the_results": {"notes": ["Holes, whose edge lies at Γ: 16.2 mₑ at 12° from [10−1], 39.4 at 24° from [1−10] and 53 at 10° from [110], with a harmonic mean of 28.4. Their density-of-states mass, with all bands and valleys, is 22.8 mₑ. At the edge's own wavevector, the next band lies 0.08 eV lower. Among the states within 0.1 eV of the edge, that vertical distance falls to zero."], "on_the_method": {"known_error": "We have no test on crystals of molecules or on bands as narrow as its holes', whose masses depend strongly on the functional, and whose real carriers often hop as small polarons."}}, "run_times": {"this_property": ["r²SCAN+rVV10 single point with band energies, 5 runs (20 atoms, 32 k-points): from 9 s (bands at 80 k-points) to 27 s (bands at 320 k-points) on 16 vCPUs (AMD EPYC), summing to 95 s.", "r²SCAN+rVV10 single point with band energies (20 atoms, 32 k-points, bands at 1 k-point): 12 s on 4 vCPUs (AMD EPYC).", "BoltzTraP2, band interpolation and Boltzmann transport (20 atoms, 6 bands, 451 irreducible k-points): 7 s on 4 vCPUs (AMD EPYC).", "Together these used 27 vCPU-minutes."]}}